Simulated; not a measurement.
{"formula": "HgPdS2", "space_group": "C2/c", "property": "relaxed structure and formation energy", "method": {"name": "r²SCAN+rVV10", "program": "dft", "known_error": "On layered crystals in our tests, it missed measured formation enthalpies by 0.08 eV per atom and volumes by 1.9% on average. Its competing phases and elements may have used any of our builds. Put on one zero, their energies agreed within 0.13 meV per atom in nine of ten, but about one magnetic run in fifty ended in another state."}, "notes": ["A learned potential took the relaxation's first steps, and DFT finished it. No distortion of lower symmetry was looked for, except any that an order of spins or orbitals brings, so the crystal may be unstable against one.", "The values with spin–orbit coupling rest on a further run, with no atom moved. All the others leave it out.", "The hull is built from a list of measured and predicted phases of these elements, in the same method. Most of those were relaxed by a learned potential and then loosely by DFT, which in a few left the potential's cell as it was.", "In our tests the cohesive energies of 22 transition metals missed by 0.4 eV per atom on average, and a compound carries its elements' errors in proportion.", "Our list of phases has no other structure of this formula, so none was compared.", "The gap in r²SCAN+rVV10 is typically 20 to 30% too narrow, by our tests."], "values": {"formation_energy_eV_per_atom": -0.29, "energy_above_hull_meV_per_atom": 66, "cohesive_energy_eV_per_atom": 3.12, "band_gap_eV": 1.21, "gap_is_direct": false, "least_direct_gap_eV": 1.52, "density_g_per_cm3": 6.49, "volume_Å3_per_atom": 23.76, "magnetic_order": "none", "formation_energy_with_spin_orbit_eV_per_atom": -0.294, "band_gap_with_spin_orbit_eV": 1.22, "least_direct_gap_with_spin_orbit_eV": 1.51, "dimensions_of_bonding": 2, "is_polar": false, "nearest_neighbours_Å": {"Pd–S": 2.34, "Hg–S": 2.37}, "neighbours": {"Hg": "4 S (2 at 2.37 and 2 at 3.21 Å, the nearest two 176° apart) [HgS₄, with angles of 65, 91, 93 and 176°]", "Pd": "4 S (2 at 2.34 and 2 at 2.35 Å) [PdS₄ square, angles 85 to 95°]", "S": "2 Pd at 2.34 and 2.35 Å and 2 Hg at 2.37 and 3.21 Å"}, "shortest_distances_of_other_pairs_Å": {"Hg–Pd": 3.25, "Pd–Pd": 3.46, "Hg–Hg": 3.96}, "lowest_mixture_of_other_formulas": [{"formula": "HgS", "space_group": "P3_221", "share_of_atoms": 0.5, "formation_energy_eV_per_atom": -0.242, "structure_is_from": "the Materials Project"}, {"formula": "PdS", "space_group": "P4_2/m", "share_of_atoms": 0.5, "formation_energy_eV_per_atom": -0.469, "structure_is_from": "the Materials Project"}], "energy_above_that_mixture_meV_per_atom": 66}, "structure": {"cell": {"a": 5.58, "b": 11.936, "c": 5.942, "beta": 106.15}, "sites": [["Hg", "4e", 0, 0.1097, 0.25], ["Pd", "4e", 0, 0.7501, 0.25], ["S", "8f", 0.2562, 0.1172, 0.993]], "relaxed_in": "r²SCAN+rVV10", "before_relaxation": {"source": "a calculated one from the Alexandria database", "space_group": "C2/c", "cell": {"a": 5.828, "b": 12.322, "c": 6.074, "beta": 107.67}, "sites": [["Hg", "4e", 0, 0.1136, 0.25], ["Pd", "4e", 0, 0.7495, 0.25], ["S", "8f", 0.2479, 0.1215, 0.9987]]}}, "notes_on_the_results": {"notes": ["Through its 4 S, Hg shares edges with 2 Hg and 1 Pd, and corners with 6 Pd. Through its 4 S, Pd shares edges with 1 Hg and 2 Pd, and corners with 6 Hg.", "The strongest bonds, judged by their lengths, form layers, and the shortest contact between those is Hg–S at 3.21 Å.", "The formation energy is relative to solid Hg, fcc Pd (ferromagnetic in r²SCAN+rVV10, unlike the real metal; the moments lower that metal by about 10 meV per Pd atom) and orthorhombic S₈.", "The relaxed crystal is itself among the listed phases, one from Alexandria.", "No moments survive from a start with parallel spins.", "The band gap is indirect, from the zone-boundary point k = (0, 1, 0) to a point near k = (0.27, 1, 0.28). The least direct gap lies at a point near k = (0.22, 1, 0.33). Here k is in the reciprocal axes of the conventional cell."]}, "run_times": {"relaxation_and_ground_state": ["The learned potential PET-MAD, first guess at the structure, which DFT may not use (8 atoms): 12 s on 4 vCPUs (AMD EPYC).", "r²SCAN+rVV10 single point, 2 runs (8 atoms): 7 s (36 k-points) and 19 s (48 k-points, spin-polarised) on 4 vCPUs (Intel Xeon).", "r²SCAN+rVV10 relaxation (8 atoms, 48 k-points, 8 steps): 16 s on 4 vCPUs (Intel Xeon).", "r²SCAN+rVV10 relaxation (8 atoms, 240 k-points, 2 steps): 6 s on 16 vCPUs (AMD EPYC).", "r²SCAN+rVV10 single point with band energies (8 atoms, 48 k-points, bands at 95 k-points): 5 s on 16 vCPUs (AMD EPYC).", "r²SCAN+rVV10 single point with band energies, 2 runs (8 atoms, 48 k-points): 11 s (bands at 30 k-points) and 15 s (bands at 42 k-points) on 4 vCPUs.", "r²SCAN+rVV10+SOC single point with band energies (8 atoms, 36 k-points, bands at 14 k-points): 6 s on 16 vCPUs (AMD EPYC).", "Together these used 9.9 vCPU-minutes."]}}